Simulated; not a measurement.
{"formula": "Ba2SrSeO6", "space_group": "Fm-3m", "property": "point defect", "of": {"defect": "interstitial H"}, "method": {"name": "HSE06 supercell at one k-point, with the atoms held where r²SCAN left them after a search in PBEsol, and corrected for its size", "program": "VASP 6.6.1, with our DFT code for the band gap and the permittivities, and pydefect 0.10.1 for the correction"}, "notes": ["Charges from +1 to −1 were calculated, in a supercell of 60 atoms whose images lie 10.3 Å apart. There, at one mean-value k-point, away from Γ, VASP relaxed ten defect structures with PBEsol, and then, with r²SCAN, the best at each charge that the defect held. A relaxation stops, often at its first step in the second functional, once it is predicted to gain under 4 meV more in the first or 8 meV in the second, and that gain is counted. One that runs out of steps may have up to 50 meV left. The size correction (after Kumagai and Oba) uses a static permittivity of 16.8.", "Only its likeliest places were calculated, so a lower one may have been missed. Only the nearest neighbours are listed, so longer bonds may be left out.", "The remaining notes are on the crystal's structure and ground state.", "The gap in r²SCAN is typically 20 to 30% too narrow, by our tests."], "caution": "Some of these results are doubtful; see the notes after them.", "structure": {"cell": {"a": 8.379}, "sites": [["Ba", "8c", 0.25, 0.25, 0.25], ["Sr", "4a", 0, 0, 0], ["Se", "4b", 0.5, 0.5, 0.5], ["O", "24e", 0.2838, 0, 0]], "relaxed_in": "r²SCAN", "starting_structure": "a calculated one from the Materials Project"}, "values": {"host_band_gap_eV": 4.57, "stable_charges": [1, -1], "transition_levels": [{"charges": "+1/-1", "above_valence_band_eV": 3.12, "below_conduction_band_eV": 1.45}]}, "ground_state": {"method": "r²SCAN", "program": "our DFT code", "energy_above_hull_meV_per_atom": 0, "magnetic_order": "none"}, "notes_on_the_results": {"notes": ["VASP then ran HSE06 on three of the defect's structures and on the perfect cell, with the atoms held. Those are the states that were stable in r²SCAN or might become so, and the hybrid hasn't tested any other charge. The valence-band top is the perfect cell's highest level, moved by r²SCAN's step from its k-point to the true top, and the gap of 4.6 eV is HSE06's by our DFT code.", "As the Fermi level rises through the gap, the defect's charge goes from +1 to −1. (+1/−1) lies 3.12 eV above the valence-band top and 1.45 eV below the conduction-band bottom. It takes more than one electron at once (negative U), and there the charge 0 lies 0.17 eV higher.", "Counting from the valence-band top, the study from r²SCAN's energies, in the same gap, has (+1/−1) at 3.09 eV.", "At a charge of +1, it has 1 O at 0.98 Å. At a charge of −1, it has 1 O at 1.01 Å, and one O atom has moved 0.8 Å off its site.", "HSE06 often makes so wide a gap too narrow, by a few tenths of an eV or, in the widest, by over 2 eV, so levels may lie further from one edge or both than is given, and one just inside the true gap may be missed."], "on_the_method": {"known_error": "This sort of defect wasn't checked systematically, but donors' levels deeper than 0.1 eV were 0.3 eV from measured ones on average, and anion vacancies' 0.5 eV."}}, "run_times": {"this_property": ["Our DFT code, r²SCAN single point (10 atoms, 4×4×4 k-mesh): 4 s on 4 vCPUs (AMD EPYC 9R45).", "Our DFT code, HSE06 single point with band energies (10 atoms, 4×4×4 k-mesh, bands at 1 k-point): 20 s on 16 vCPUs (Intel Xeon).", "Our DFT code, r²SCAN single point with band energies (10 atoms, 5×5×5 k-mesh, bands at 4 k-points): 9 s on 4 vCPUs (Intel Xeon).", "Our DFT code, r²SCAN DFPT Γ-point phonons, permittivity and Born charges with their ground state (10 atoms, 4×4×4 k-mesh, further k-points of its own for the field's response): 54 s on 4 vCPUs (Intel Xeon Platinum 8488C).", "pydefect, finite-size charge corrections, 12 runs: 1 to 2 s each on 4 vCPUs (AMD EPYC), summing to 23 s.", "Its runs, timed or not, include those on the perfect crystal, and the semilocal search for the defect's structures."]}}